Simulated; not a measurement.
{"formula": "CdAsO2F", "space_group": "P2_1/m", "property": "orbital make-up of the electronic states", "method": {"name": "r²SCAN, with Löwdin's projections of the states", "program": "our DFT code", "known_error": "In our tests on 61 crystals, our DFT code and VASP agreed within 0.05 eV on a centre and 1 point on a share nine times in ten, but another choice of orbitals often changes a share by 10 to 60% of itself, and typically moves a centre by 0.1 eV, or by 0.3 for an early metal's d and 0.7 for a metal's p."}, "notes": ["Our DFT code projects the states on free atoms' orbitals, made orthogonal by Löwdin's method, and our own script averages over energy, so counts and shares are approximate.", "A shell's centre is the mean energy of the middle 80% of its filled states, over all its element's atoms, and its marks are the means around their 10% and 90% points. Its count includes its share of the bonds, so a formally empty shell has one too.", "What a shell has below the lowest energy that is counted, as in the 2s bands of N, O and F, is left out, so its count can be short.", "In our tests against measurement (in arXiv:1505.05245 and arXiv:2007.11150), r²SCAN put the d states of Zn and Cd 1.6 to 3.2 eV too high.", "Energies are from the valence-band top, and states are counted down to −12 eV, or −17 for Cd 4d and As 4s. A shell may have gaps between its marks, so its centre is a mean and needn't be a level. Weight in a distant band can pull a mark far out, and the centre too.", "The shares of the highest filled and the lowest empty state are means over any states that are degenerate with them. Those within 0.3 eV can differ, since a flatter band nearby can outweigh that state.", "The remaining notes are on the crystal's structure and ground state.", "The gap in r²SCAN is typically 20 to 30% too narrow, by our tests."], "caution": "Some of these results are doubtful; see the notes after them.", "structure": {"cell": {"a": 5.581, "b": 3.874, "c": 7.049, "beta": 105.86}, "sites": [["Cd", "2e", 0.2201, 0.25, 0.4485], ["As", "2e", 0.1703, 0.25, 0.9221], ["O", "2e", 0.9355, 0.25, 0.064], ["O", "2e", 0.9921, 0.25, 0.6726], ["F", "2e", 0.5695, 0.25, 0.3688]], "relaxed_in": "r²SCAN", "starting_structure": "a calculated one from the Alexandria database"}, "values": {"filled_shells": {"Cd 4d": {"electrons_per_atom": 9.9, "centre_eV": -7.0, "lower_mark_eV": -7.5, "upper_mark_eV": -5.2}, "As 4s": {"electrons_per_atom": 1.4, "centre_eV": -7.39, "lower_mark_eV": -10.9, "upper_mark_eV": -0.8}, "As 4p": {"electrons_per_atom": 1.7, "centre_eV": -3.97, "lower_mark_eV": -7.2, "upper_mark_eV": -0.8}, "O 2p": {"electrons_per_atom": 5.0, "centre_eV": -3.61, "lower_mark_eV": -7.9, "upper_mark_eV": -1.2}, "F 2p": {"electrons_per_atom": 5.8, "centre_eV": -3.45, "lower_mark_eV": -5.6, "upper_mark_eV": -2.4}}, "shares_within_0.3_eV_of_the_valence_band_top_percent": {"O 2p": 48, "As 4p": 25, "As 4s": 21, "F 2p": 2, "Cd 4d": 1, "the rest": 5}, "shares_within_0.3_eV_of_the_conduction_band_bottom_percent": {"As 4p": 16, "O 2p": 15, "F 2p": 3, "As 4s": 2, "the rest": 63}, "shares_of_the_highest_filled_state_percent": {"O 2p": 47, "As 4p": 26, "As 4s": 22, "F 2p": 1, "Cd 4d": 1, "the rest": 3}, "shares_of_the_lowest_empty_state_percent": {"O 2p": 19, "As 4p": 17, "As 4s": 2, "F 2p": 2, "the rest": 59}}, "ground_state": {"method": "r²SCAN", "program": "our DFT code", "energy_above_hull_meV_per_atom": 57, "magnetic_order": "none"}, "notes_on_the_results": {"notes": ["The rest of the states lies in shells that aren't named, such as most elements' outer s, or in no orbital, as between the atoms. At the conduction-band bottom it is so large that the named shells are a poor description. Most metals' empty p shells aren't projected on, so their neighbours' counts and shares take in part of that weight."]}, "run_times": {"this_property": ["Our DFT code, r²SCAN single point with density of states (10 atoms, 140 k-points, 1,232-point k-mesh for the density of states): 27 s on 16 vCPUs (Intel Xeon)."]}}